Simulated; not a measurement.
{"formula": "Rb2BeSe2", "space_group": "Ibam", "property": "orbital make-up of the electronic states", "method": {"name": "r²SCAN+rVV10, with Löwdin's projections of the states", "program": "our DFT code", "known_error": "In our tests on 61 crystals, our DFT code and VASP agreed within 0.05 eV on a centre and 1 point on a share nine times in ten, but another choice of orbitals often changes a share by 10 to 60% of itself, and typically moves a centre by 0.1 eV, or by 0.3 for an early metal's d and 0.7 for a metal's p."}, "notes": ["Our DFT code projects the states on free atoms' orbitals, made orthogonal by Löwdin's method, and our own script averages over energy, so counts and shares are approximate.", "A shell's centre is the mean energy of the middle 80% of its filled states, over all its element's atoms, and its marks are the means around their 10% and 90% points. Its count includes its share of the bonds, so a formally empty shell has one too.", "Energies are from the valence-band top, and states are counted down to −17 eV. A shell may have gaps between its marks, so its centre is a mean and needn't be a level. Weight in a distant band can pull a mark far out, and the centre too.", "The shares of the highest filled and the lowest empty state are means over any states that are degenerate with them. Those within 0.3 eV can differ, since a flatter band nearby can outweigh that state.", "These states are calculated without spin–orbit coupling, which would split Rb 4p and Se 4p.", "The remaining notes are on the crystal's structure and ground state.", "The gap in r²SCAN+rVV10 is typically 20 to 30% too narrow, by our tests."], "caution": "Some of these results are doubtful; see the notes after them.", "structure": {"cell": {"a": 6.996, "b": 13.397, "c": 6.151}, "sites": [["Rb", "8j", 0.1671, 0.3536, 0], ["Be", "4a", 0, 0, 0.25], ["Se", "8j", 0.1672, 0.0933, 0]], "relaxed_in": "r²SCAN+rVV10", "starting_structure": "a calculated one, made by putting other elements into a structure from the Materials Project or the Crystallography Open Database and relaxing it with the learned potential PET-OMat"}, "values": {"filled_shells": {"Rb 4p": {"electrons_per_atom": 6.0, "centre_eV": -10.8, "lower_mark_eV": -11.3, "upper_mark_eV": -10.5}, "Se 4p": {"electrons_per_atom": 4.9, "centre_eV": -1.45, "lower_mark_eV": -3.5, "upper_mark_eV": -0.3}}, "shares_within_0.3_eV_of_the_valence_band_top_percent": {"Se 4p": 97, "the rest": 3}, "shares_within_0.3_eV_of_the_conduction_band_bottom_percent": {"Se 4p": 4, "the rest": 96}, "shares_of_the_highest_filled_state_percent": {"Se 4p": 98, "the rest": 2}, "shares_of_the_lowest_empty_state_percent": {"the rest": 100}}, "ground_state": {"method": "r²SCAN+rVV10", "program": "our DFT code", "energy_above_hull_meV_per_atom": 0, "magnetic_order": "none"}, "notes_on_the_results": {"notes": ["The highest energy at which Rb 4p holds most of the states is −10.37 eV, and the next band begins 6.55 eV above that.", "The rest of the states lies in shells that aren't named, such as most elements' outer s, or in no orbital, as between the atoms. At the conduction-band bottom it is so large that the named shells are a poor description. Most metals' empty p shells aren't projected on, so their neighbours' counts and shares take in part of that weight.", "The remaining notes are on the crystal's structure and ground state.", "Learned potentials relaxed some other structures of this formula and put them higher, and DFT didn't calculate them, so one may still be lower."]}, "run_times": {"this_property": ["Our DFT code, r²SCAN+rVV10 single point with density of states (10 atoms, 5×5×5 k-mesh, 10×10×10 k-mesh for the density of states): 26 s on 16 vCPUs (Intel Xeon)."]}}